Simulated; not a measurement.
{"series": "A molecule parts over two of the surface's atoms (the etchant: HX; the proton's relay: none; the surface: bare monoclinic HfO₂(-111); the earlier steps: 1 × HX on one Hf; the atoms to which its halves are drawn: Hf and O)", "what_changes": "the halogen X", "about": "These values are gathered from the members' own records, and the series may have further members that aren't given here. A pair of members is compared in the methods that have both. The methods disagree on it if two put it in opposite orders, each by more than any stated margin, and it's otherwise too close to tell if one is within that margin. Signs are counted likewise. A percentage is null where the mean size is within the margin. Agreement between methods doesn't show that they're right.", "quantities": [{"quantity": "the adsorption energy, in eV", "methods_and_checks": ["Plane-wave PAW DFT on slabs in the DFT code, with no zero-point terms. A learned potential proposed the structures, r²SCAN+rVV10 converged them, and any other method is a single point on those. This sort of step hasn't been checked against measurements. Where 17 saddles from the same search were set against experiments, mostly for small molecules on silicon and metals, r²SCAN+rVV10's energy from the gas was off by 0.38 eV on average (70% of their mean size), and too low in 16. RPBE has no dispersion term, so can put a state that dispersion binds, as it does a large adsorbed molecule, far too high. The methods' agreement is therefore also counted without it."], "members": [{"member": "F", "note": "Its own record lists a doubt. Its path starts with one bond already parted, for which no saddle was located. In its path's product the new halogen lies nearer to a second cation, Hf98.", "r²SCAN+rVV10": -1.29, "HSE06-D3(BJ)": -1.13, "rev-vdW-DF2": -1.11, "RPBE": -0.65, "ωB97M-V": -1.21}, {"member": "Cl", "note": "Its own record lists a doubt. Its path starts with one bond already parted, for which no saddle was located. On its path the gas has already split at other atoms by the path's start, at -1.18 eV in r²SCAN+rVV10, and the way on to the named cation is uphill. In its path's product the new halogen also bridges to a second cation, Hf98.", "r²SCAN+rVV10": -0.8, "HSE06-D3(BJ)": -0.77, "rev-vdW-DF2": -0.69, "RPBE": -0.2, "ωB97M-V": -0.66}, {"member": "Br", "note": "Its own record lists a doubt. In its path's product the new halogen also bridges to a second cation, Hf98.", "r²SCAN+rVV10": -0.78, "HSE06-D3(BJ)": -0.81, "rev-vdW-DF2": -0.68, "RPBE": -0.18, "ωB97M-V": -0.65}], "agreement": {"margin": 0.03, "all methods but RPBE": {"on_each_member's_sign": {"agree": 3, "disagree": 0}, "on_each_pair's_order": {"agree": 2, "disagree": 0, "too_close_to_tell": 1}}, "all methods": {"on_each_member's_sign": {"agree": 3, "disagree": 0}, "on_each_pair's_order": {"agree": 2, "disagree": 0, "too_close_to_tell": 1}}, "HSE06-D3(BJ) against r²SCAN+rVV10": {"on_each_member's_sign": {"agree": 3, "disagree": 0}, "on_each_pair's_order": {"agree": 2, "disagree": 0, "too_close_to_tell": 1}, "mean_difference": 0.0533, "mean_absolute_difference_as_percent_of_the_mean_size": 7.7, "mean_absolute_difference_in_changes_between_members_as_percent_of_their_mean_size": 37.3}, "rev-vdW-DF2 against r²SCAN+rVV10": {"on_each_member's_sign": {"agree": 3, "disagree": 0}, "on_each_pair's_order": {"agree": 2, "disagree": 0, "too_close_to_tell": 1}, "mean_difference": 0.13, "mean_absolute_difference_as_percent_of_the_mean_size": 13.6, "mean_absolute_difference_in_changes_between_members_as_percent_of_their_mean_size": 15.7}, "ωB97M-V against r²SCAN+rVV10": {"on_each_member's_sign": {"agree": 3, "disagree": 0}, "on_each_pair's_order": {"agree": 2, "disagree": 0, "too_close_to_tell": 1}, "mean_difference": 0.117, "mean_absolute_difference_as_percent_of_the_mean_size": 12.2, "mean_absolute_difference_in_changes_between_members_as_percent_of_their_mean_size": 11.8}, "RPBE against r²SCAN+rVV10": {"on_each_member's_sign": {"agree": 3, "disagree": 0}, "on_each_pair's_order": {"agree": 2, "disagree": 0, "too_close_to_tell": 1}, "mean_difference": 0.613, "mean_absolute_difference_as_percent_of_the_mean_size": 64.1, "mean_absolute_difference_in_changes_between_members_as_percent_of_their_mean_size": 7.8}}}]}